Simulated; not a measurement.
{"formula": "ZnTa2O6", "space_group": "P321", "property": "band gap under pressure", "method": {"name": "r²SCAN, from cells of slightly less and more volume with the shape and atoms relaxed, at 0 K", "program": "dft", "known_error": "In our tests of r²SCAN on nine mostly stiff crystals without moments, the gap's dE/d ln V was on average 1.0 eV from the measured one and its dE/dP 7 meV per GPa, though a soft crystal's error per GPa can be many times that."}, "notes": ["The slopes leave out spin–orbit coupling, which can change them.", "The remaining notes are on the crystal's structure and ground state.", "In a wide-gap oxide of Ti, V, Nb, Ta, Mo or W, the gap in r²SCAN is typically 0 to 15% below the measured edge of absorption, by our tests."], "caution": "Some of these results are doubtful; see the notes after them.", "values": {"gap_slope_with_pressure_meV_per_GPa": 0.9, "gap_slope_with_log_volume_eV": -0.19, "least_direct_gap_slope_with_log_volume_eV": -0.09, "hydrostatic_bulk_modulus_GPa": 219}, "structure": {"cell": {"a": 8.702, "c": 4.572}, "sites": [["Zn", "1a", 0, 0, 0], ["Zn", "2d", "1/3", "2/3", 0.4902], ["Ta", "3e", 0.6371, 0, 0], ["Ta", "3f", 0.3027, 0, 0.5], ["O", "6g", 0.0995, 0.541, 0.7392], ["O", "6g", 0.111, 0.8786, 0.7624], ["O", "6g", 0.2105, 0.7805, 0.2557]], "relaxed_in": "r²SCAN", "starting_structure": "a calculated one from the Alexandria database"}, "ground_state": {"method": "r²SCAN", "program": "dft", "energy_above_hull_meV_per_atom": 17, "band_gap_eV": 3.64, "band_gap_with_spin_orbit_eV": 3.6, "magnetic_order": "none"}, "notes_on_the_results": {"notes": ["With 2% less and more volume (steps of 0.02 in ln V), and the shape and atoms relaxed, the pressure changes by +4.56 and −4.20 GPa, which is a bulk modulus of 219 GPa. Each 1% of volume changes a by 0.35% and c by 0.30%.", "The r²SCAN gap changes by +3 meV when squeezed and by −4 meV when stretched, so dE/d ln V is −0.19 eV and dE/dP is 0.9 meV per GPa.", "The least direct gap changes by −1 meV when squeezed and by −4 meV when stretched, so its dE/d ln V is −0.09 eV and its dE/dP is 0.4 meV per GPa. The two sides differ, so that slope is rough.", "A slope of under 1 eV in the volume is within the method's error, so even its sign is unsure.", "The remaining notes are on the crystal's structure and ground state.", "The crystal lies 17 meV per atom above another structure of this formula, a measured one (COD 2002311) in space group Pbcn."]}, "run_times": {"this_property": ["r²SCAN relaxation in a fixed cell, 5 runs (27 atoms, 180 k-points): from 28 s (3 steps) to 44 s (5 steps) on 16 vCPUs (AMD EPYC), summing to 2.8 min.", "r²SCAN single point with band energies, 3 runs (27 atoms, 36 k-points, bands at 29 k-points): 13 to 16 s each on 16 vCPUs (AMD EPYC), summing to 43 s.", "Together these used 57 vCPU-minutes."]}}